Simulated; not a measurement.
{"formula": "Er2V2O7", "space_group": "Fd-3m", "property": "surface energy and band edges", "of": {"face": "(1 1 0)", "terminations": ["2 O, with ErV at 0.31 Å beneath it as cut", "ErVO3, with 2 O at 1.45 Å beneath it as cut"]}, "method": {"name": "r²SCAN+U (U = 1 eV on V) on a slab", "program": "our DFT code"}, "notes": ["The cut breaks 11.5 Er–O (2.15 to 2.43 Å) and 8.6 V–O (1.93 Å) bonds per nm², for the two new faces together.", "The slab's two sides differ, so its energy and stress are their means, and any pair of numbers is in the order of the terminations.", "In the slab's middle, the orbitals that have a U started from the crystal's own filling. Near its faces they went on from a thinner slab's, which had started from that too. The free atoms were slightly shaken. The outer ions' other fillings weren't searched, and one may lie lower.", "The slab is bare and stoichiometric. A learned potential (PET-OMat) chose its cut and starting positions, from which r²SCAN+U relaxed it, with its middle held.", "The remaining notes are on the crystal's structure and ground state.", "Er is calculated as trivalent, with its 4f electrons held in the core, so their moment and levels are left out. Its PAW file is pslibrary's, regenerated with an added f projector that was set by agreement with VASP.", "r²SCAN+U can choose the wrong magnetic order, or give one to a crystal that really has none.", "A U can give moments to a compound with one d electron that really has none, as it does the metal SrVO₃, and VO₂, whose ions really pair."], "caution": "Some of these results are doubtful; see the notes after them.", "values": {"mean_surface_energy_J_per_m2": null, "ionisation_energy_eV": null, "electron_affinity_eV": null}, "structure": {"origin_choice": 2, "cell": {"a": 9.935}, "sites": [["Er", "16c", 0, 0, 0], ["V", "16d", 0.5, 0.5, 0.5], ["O", "8a", 0.125, 0.125, 0.125], ["O", "48f", 0.4184, 0.125, 0.125]], "relaxed_in": "r²SCAN+U (U = 1 eV on V)", "starting_structure": "a calculated one from the Materials Project", "slab": {"atoms": 110, "thickness_A": 17.6, "surface_cell": {"a": 7.03, "b": 9.94, "gamma": 90.0}}}, "ground_state": {"method": "r²SCAN+U", "program": "our DFT code", "energy_above_hull_meV_per_atom": 37, "magnetic_order_without_4f_moments": "ferromagnetic"}, "notes_on_the_results": {"notes": ["Those differ slightly, which adds to the error of any difference between the runs, and can by itself fail a check.", "The slab, or the cell that it's set against, may not have kept the crystal's state of spins and orbitals, since the slab has under a quarter of that cell's gap. So its figures are unreliable, and none is given as a value.", "The remaining notes are on the crystal's structure and ground state.", "Learned potentials relaxed some other structures of this formula and put them higher, and DFT didn't calculate them, so one may still be lower."], "on_the_method": {"known_error": "None applies, since it gives no value."}}, "run_times": {"this_property": ["The learned potential PET-OMat, first guess at the structure, which DFT may not use (22 atoms): 8 s on 4 vCPUs (Intel Xeon).", "The learned potential PET-OMat, screening and relaxations of candidate slabs, 5 runs: from 10 s (at most 96 atoms) to 7.3 min (at most 200 atoms, 4 faces) on 16 vCPUs, summing to 16 min.", "Our DFT code, r²SCAN+U single point, 4 runs (spin-polarised, cell with vacuum): from 8.5 min (132 atoms, 12 k-points) to 2.3 h (176 atoms, 32 k-points) on 32 vCPUs, summing to 3.2 h.", "Our DFT code, r²SCAN+U single point, 8 runs (spin-polarised): from 17 s (44 atoms, 72 k-points) to 36 min (176 atoms, 8 k-points, cell with vacuum) on 16 vCPUs, summing to 1.8 h.", "Our DFT code, r²SCAN+U single point, 2 runs (22 atoms, 120 k-points, spin-polarised): 97 s to 2.2 min each on 4 vCPUs (Intel Xeon).", "Our DFT code, r²SCAN+U single point, unfinished (132 atoms, 40 k-points, spin-polarised, cell with vacuum): 80 min on 32 vCPUs (Intel Xeon).", "Our DFT code, r²SCAN+U single point, with its SCF unconverged (110 atoms, 12 k-points, spin-polarised, cell with vacuum): 50 min on 32 vCPUs (Intel Xeon).", "Our DFT code, r²SCAN+U single point, out of memory (110 atoms, 12 k-points, spin-polarised, cell with vacuum): 17 s on 16 vCPUs (Intel Xeon).", "Our DFT code, r²SCAN+U single point, out of memory (176 atoms, 32 k-points, spin-polarised, cell with vacuum): 14 s on 32 vCPUs (Intel Xeon).", "Our DFT code, r²SCAN+U single point (110 atoms, 12 k-points, spin-polarised, cell with vacuum): 27 min on 32 vCPUs (Intel Xeon).", "Our DFT code, r²SCAN+U relaxation in a fixed cell, 4 runs (spin-polarised): from 2.9 min (22 atoms, 120 k-points, 6 steps) to 30 min (110 atoms, 24 k-points, cell with vacuum, 7 steps) on 16 vCPUs, summing to 78 min.", "Our DFT code, r²SCAN+U single point with band energies (110 atoms, 48 k-points, bands at 17 k-points, spin-polarised, cell with vacuum): 29 min on 16 vCPUs (Intel Xeon).", "Our DFT code, r²SCAN+U single point with band energies, 2 runs (22 atoms, bands at 1 k-point, spin-polarised): 25 s (3×3×3 k-mesh) and 32 s (4×4×4 k-mesh) on 4 vCPUs (Intel Xeon).", "Our DFT code, HSE06 single point with band energies (22 atoms, 3×3×3 k-mesh, bands at 2 k-points, spin-polarised): 2.0 min on 16 vCPUs (Intel Xeon).", "Together these used 249 vCPU-hours.", "These runs were for 5 cuts of its faces together."]}}